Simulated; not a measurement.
{"formula": "La3Tc2O10", "space_group": "C2/m", "property": "electric field gradients and quadrupole couplings", "method": {"name": "r²SCAN", "program": "dft", "known_error": "In our tests on 74 crystals, none a known magnet or with a U, 83 quadrupole couplings lay typically 10% from the measured ones, but small ones can be far off, and in four salts with nearly degenerate d orbitals Fe's Mössbauer splittings were mostly 1.6 to 3 times too large."}, "notes": ["The gradients are for atoms at rest. Vzz is the tensor's principal value of largest size. A coupling is the size of eQVzz/h, for the isotope's tabulated quadrupole moment Q (Stone, IAEA, INDC(NDS)-0833, 2021). A site's number counts its element's sites in the structure's order.", "The gradients are those of the magnetic state, whose order, uneven filling of the orbitals or slight distortion can give a site a gradient or an asymmetry that the structure's symmetry forbids. Where it makes a site's atoms differ, the largest is given. An NQR line leaves out the hyperfine field of that order, which would split it.", "The remaining notes are on the crystal's structure and ground state.", "r²SCAN can choose the wrong magnetic order, or give one to a crystal that really has none."], "caution": "Some of these results are doubtful; see the notes after them.", "structure": {"cell": {"a": 7.859, "b": 7.801, "c": 7.14, "beta": 114.8}, "sites": [["La", "2a", 0, 0, 0], ["La", "4h", 0, 0.2586, 0.5], ["Tc", "4i", 0.3638, 0, 0.8274], ["O", "4i", 0.0953, 0, 0.7198], ["O", "4i", 0.3249, 0, 0.5261], ["O", "4i", 0.3532, 0, 0.0928], ["O", "8j", 0.1287, 0.2665, 0.2112]], "relaxed_in": "r²SCAN", "starting_structure": "a guess, made by putting other elements into another crystal's structure, and relaxing or resizing it with learned potentials"}, "values": {"sites": {"La1": {"Vzz_1e21_V_per_m2": -12.3, "asymmetry": 0.78, "Vzz_axis": "towards a neighbouring O", "isotope": "139La", "quadrupole_coupling_size_MHz": 61.2, "highest_NQR_line_MHz": 12.3}, "La2": {"Vzz_1e21_V_per_m2": -21.7, "asymmetry": 0.64, "Vzz_axis": "along b", "isotope": "139La", "quadrupole_coupling_size_MHz": 108, "highest_NQR_line_MHz": 22.2}, "Tc": {"Vzz_1e21_V_per_m2": 5.51, "asymmetry": 0.29, "isotope": "99Tc", "quadrupole_coupling_size_MHz": 17.2, "highest_NQR_line_MHz": 2.84}, "O1": {"Vzz_1e21_V_per_m2": -5.31, "asymmetry": 0.95, "isotope": "17O", "quadrupole_coupling_size_MHz": 3.29, "highest_NQR_line_MHz": 0.876}, "O2": {"Vzz_1e21_V_per_m2": 6.19, "asymmetry": 0.12, "isotope": "17O", "quadrupole_coupling_size_MHz": 3.83, "highest_NQR_line_MHz": 1.15}, "O3": {"Vzz_1e21_V_per_m2": -4.0, "asymmetry": 0.81, "isotope": "17O", "quadrupole_coupling_size_MHz": 2.48, "highest_NQR_line_MHz": 0.676}, "O4": {"Vzz_1e21_V_per_m2": 4.06, "asymmetry": 0.62, "isotope": "17O", "quadrupole_coupling_size_MHz": 2.51, "highest_NQR_line_MHz": 0.708}}}, "ground_state": {"method": "r²SCAN", "program": "dft", "energy_above_hull_meV_per_atom": 3, "magnetic_order": "antiferromagnetic"}, "notes_on_the_results": {"notes": ["Where the asymmetry is near 1, Vzz's sign and axis say little.", "The remaining notes are on the crystal's structure and ground state.", "In r²SCAN, a gap as narrow as this crystal's is often half the real one, or less."]}, "run_times": {"this_property": ["r²SCAN single point with electric field gradients (30 atoms, 96 k-points, spin-polarised): 2.3 min on 16 vCPUs (Intel Xeon)."]}}